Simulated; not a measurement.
{"material": "bilayer MnS", "family": "van der Waals bilayers", "design": {"layer": "MnS"}, "joint": "bilayer MnS", "method": "Two layers in vacuum, at 0 K, with their atoms and lattice relaxed in r²SCAN+rVV10 (PAW, 500 eV, and 700 eV for the lattice). They are also pressed up to 1.2 Å closer and relaxed again, and the lower minimum is kept. Stiffnesses are those between the layers' centres of mass, with each plane of atoms free to move as a whole, and that for shear is the mean of two directions. The parted layers keep the joint's lattice. Where a crystal has two unlike gaps that alternate, only one is calculated. What is given for one layer is the bottom one's, and the top one may differ. A gap under 0.05 eV is given as 0. None is given unless r²SCAN+rVV10's runs agree in each atom's moment and in the direct gap at the zone's centre, and HSE06 keeps the atoms' spins. The starting order of the spins was picked from collinear starts in one layer, in its own cell and three cells of twice the area, by single points in r²SCAN+rVV10. It needn't be the lowest, or the real crystal's. Another order replaces parallel spins, and a larger cell the layer's own, only if it is over 10 meV lower for each magnetic atom. No other spin state of the atoms, noncollinear order, order between the layers, stacking or charge-density wave is sought. The band gaps weren't checked against measurements.", "check_against_measurements": {"summary": "Against the shear modes of few-layer graphene, hBN and 18 stacks of chalcogenides, measured by Raman scattering or pump and probe, the mean shear stiffness was 38% off in a change between two of them, and it met the check's bar only without Bi₂Te₃ (Zhao et al., 2014), which had been set aside beforehand. It was too low in every case, and by 26 to 62% in the tellurides, among them MnBi₂Te₄ (Bartram et al., 2022), the only magnet or ternary, and one crystal's softer direction was threefold off (Froehlicher et al., 2017). Against breathing modes the normal stiffness was too low in 17 of 20 crystals, and most of its error is from Bi₂Te₃ and MnBi₂Te₄, whose measurements others contradict. The gap was 0.15 Å wider on average than 26 bulk crystals' (Crystallography Open Database), or 0.08 Å without the four whose outermost atoms are pnictogens. The work of separation missed its bar, and at 0.19 J/m² off in a change did no better than predicting none.", "properties": {"shear stiffness": {"bar": "met", "least_change_taken_as_resolved": "40%"}, "normal stiffness": {"bar": "missed, with an error in a change of 76% on all 20 crystals, against a bar of 28%, and 104% for predicting no change", "least_change_taken_as_resolved": "80%"}, "gap between the layers": {"bar": "missed, with an error in a change of 0.33 Å, against a bar of 0.15, and 0.64 for predicting no change", "least_change_taken_as_resolved": "0.35 Å"}}, "failed": {"work of separation": "an error in a change of 0.19 J/m², against a bar of 0.10 and 0.19 for predicting no change"}}, "caution": "Some of these results are doubtful; see the notes after them.", "start": "The layers began as they lie in a library's structure of the crystal, which a learned potential had relaxed, or had left as listed if it hardly moved it. The library doesn't list that structure as measured. Their gap began at 2.63 Å. Once relaxed, they were pressed 1.2 Å closer and relaxed again, which led to the same energy, within 0.002 J/m².", "spins": "Each layer of the joint began with 1 of its 2 magnetic atoms reversed. In the relaxed bilayer the magnetic atoms' moments, by Hirshfeld's division, have sizes of 4.08 μB on Mn. The cell's net moment is 0.00 μB.", "k_mesh": [13, 13], "values": {"normal_stiffness_GPa_per_nm": 44.1, "breathing_mode_per_cm": 37.9, "breathing_mode_share_of_rigid_motion": 1.0, "shear_stiffness_GPa_per_nm": 38.6, "shear_modes_per_cm": [35.4, 35.4], "gap_between_outermost_nuclei_angstrom": 2.276, "nearest_atoms": "S–S", "nearest_distance_angstrom": 3.68, "work_of_separation_J_per_m2": 0.314, "rigid_pull_angstrom_and_J_per_m2": [[-0.3595, 0.0398], [-0.1795, 0.0088], [0.0005, 0.0], [0.1805, 0.0069], [0.3605, 0.0241], [0.5405, 0.0474], [0.7205, 0.0734], [0.9005, 0.1], [1.0805, 0.1256]], "one_layer_as_it_lies_in_the_joint": {"method": "HSE06 without spin–orbit coupling", "band_gap_eV": 3.45}, "bilayer": {"method": "HSE06 without spin–orbit coupling", "band_gap_eV": 3.09}}, "structure_before_relaxing": {"lattice_angstrom": [[3.53, 0.0, 0.0], [0.0, 3.53, 0.0], [0.0, 0.0, 22.68]], "symbols": ["Mn", "Mn", "S", "S", "Mn", "Mn", "S", "S"], "positions_angstrom": [[1.765, 1.765, 8.65], [0.0, 0.0, 8.65], [0.0, 1.765, 7.274], [1.765, 0.0, 10.027], [1.765, 1.765, 14.03], [0.0, 0.0, 14.03], [0.0, 1.765, 12.653], [1.765, 0.0, 15.406]], "layer": [0, 0, 0, 0, 1, 1, 1, 1], "starting_moments_muB": [4.5, -4.5, 0.0, 0.0, 4.5, -4.5, 0.0, 0.0]}, "structure": {"lattice_angstrom": [[4.0878, 0.0, 0.0], [0.0, 4.0878, 0.0], [0.0, 0.0, 21.6]], "symbols": ["Mn", "Mn", "S", "S", "Mn", "Mn", "S", "S"], "positions_angstrom": [[2.044, 2.044, 8.422], [0.0, 0.0, 8.422], [0.0, 2.044, 7.168], [2.044, 0.0, 9.662], [2.044, 2.044, 13.177], [0.0, 0.0, 13.177], [0.0, 2.044, 11.938], [2.044, 0.0, 14.431]], "layer": [0, 0, 0, 0, 1, 1, 1, 1], "moments_muB": [4.08, -4.08, 0.0, 0.0, 4.08, -4.08, 0.0, 0.0]}, "notes_on_the_results": {"warnings": ["The band gaps are those of this static order of the spins, and the bilayer's can depend strongly on the order between its layers. r²SCAN and HSE06 can give ordered moments, and with them a gap, to a crystal that is really a metal."]}, "run_times": ["r²SCAN+rVV10 relaxation of the lattice in the DFT code, 2 runs (8 atoms): 62 to 154 s each on 32 vCPUs (AMD EPYC, Intel Xeon).", "r²SCAN+rVV10 relaxation, 3 runs (4 to 8 atoms): 8 to 29 s each on 32 vCPUs (AMD EPYC, Intel Xeon).", "r²SCAN+rVV10 single points, 17 runs (8 atoms): 8 to 77 s each on 32 vCPUs (AMD EPYC, Intel Xeon).", "r²SCAN+rVV10 and HSE06 band edges, 2 runs (4 to 8 atoms): 65 to 104 s each on 16 vCPUs (Intel Xeon)."]}